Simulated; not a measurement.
{"formula": "Sc2ZnAs", "space_group": "Amm2", "property": "orbital make-up of the electronic states", "method": {"name": "r²SCAN, with Löwdin's projections of the states", "program": "our DFT code", "known_error": "In our tests on 61 crystals, our DFT code and VASP agreed within 0.05 eV on a centre and 1 point on a share nine times in ten, but another choice of orbitals often changes a share by 10 to 60% of itself, and typically moves a centre by 0.1 eV, or by 0.3 for an early metal's d and 0.7 for a metal's p."}, "notes": ["Our DFT code projects the states on free atoms' orbitals, made orthogonal by Löwdin's method, and our own script averages over energy, so counts and shares are approximate.", "A shell's centre is the mean energy of the middle 80% of its filled states, over all its element's atoms, and its marks are the means around their 10% and 90% points. Its count includes its share of the bonds, so a formally empty shell has one too.", "In our tests against measurement (in arXiv:1505.05245 and arXiv:2007.11150), r²SCAN put the d states of Zn and Cd 1.6 to 3.2 eV too high.", "Energies are from the Fermi level, and states are counted down to −17 eV. A shell may have gaps between its marks, so its centre is a mean and needn't be a level. Weight in a distant band can pull a mark far out, and the centre too.", "Densities of states are of both spins, and are converged to about 5%, except beside narrow peaks and in dips. Those at the Fermi level are averaged over about 0.1 eV, so beside a steep edge they take in its tail.", "The rest of the states lies in shells that aren't named, such as most elements' outer s, or in no orbital, as between the atoms. Most metals' empty p shells aren't projected on, so their neighbours' counts and shares take in part of that weight.", "The d shell of Sc is wide enough to take in part of the neighbours' states, so its weight in the filled states and at the Fermi level can be too high."], "structure": {"cell": {"a": 3.807, "b": 3.917, "c": 10.177}, "sites": [["Sc", "2a", 0, 0, 0], ["Sc", "2b", 0.5, 0, 0.2833], ["Zn", "2a", 0, 0, 0.7293], ["As", "2b", 0.5, 0, 0.5583]], "relaxed_in": "r²SCAN", "starting_structure": "a calculated one from the Alexandria database"}, "values": {"filled_shells": {"Sc 3d": {"electrons_per_atom": 2.0, "centre_eV": -1.72, "lower_mark_eV": -5.9, "upper_mark_eV": -0.2}, "Zn 3d": {"electrons_per_atom": 9.9, "centre_eV": -7.56, "lower_mark_eV": -7.7, "upper_mark_eV": -7.4}, "As 4s": {"electrons_per_atom": 1.6, "centre_eV": -11.87, "lower_mark_eV": -12.4, "upper_mark_eV": -8.5}, "As 4p": {"electrons_per_atom": 4.2, "centre_eV": -3.68, "lower_mark_eV": -6.1, "upper_mark_eV": -2.0}}, "states_at_the_fermi_level_per_eV_per_atom": 0.6, "mean_states_per_eV_per_atom_in_ranges_from_the_fermi_level": {"−1.5 to 0 eV": 0.49, "−0.3 to 0 eV": 0.7, "0 to 0.3 eV": 0.57, "0 to 1.5 eV": 0.59}, "shares_at_the_fermi_level_percent": {"Sc 3d": 83, "As 4p": 2, "Zn 3d": 1, "the rest": 14}, "states_at_the_fermi_level_per_eV_per_atom_of_its_element": {"Sc 3d": 1.01, "Zn 3d": 0.018, "As 4s": 0.004, "As 4p": 0.054}}, "ground_state": {"method": "r²SCAN", "program": "our DFT code", "energy_above_hull_meV_per_atom": 102, "magnetic_order": "none"}, "notes_on_the_results": {"notes": ["Within 1.5 eV of the Fermi level the density of states, per eV and atom and averaged over about 0.1 eV, is highest (0.93) at −0.35 eV. Within 1.5 eV of the Fermi level it is lowest (0.27) at the lower end of that range."]}, "run_times": {"this_property": ["Our DFT code, r²SCAN single point with density of states (4 atoms, 900 k-points, 5,508-point k-mesh for the density of states): 29 s on 16 vCPUs (Intel Xeon)."]}}